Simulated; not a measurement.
{"formula": "C6H5NO4S", "space_group": "P2_1/c", "property": "effective masses", "method": {"name": "r²SCAN+rVV10 without spin–orbit coupling or phonons, as the bare bands' conductivity masses, averaged over each edge's carriers at 300 K", "program": "The DFT code and BoltzTraP2 26.3.1", "known_error": "We have no test on crystals of molecules or on bands as narrow as its electrons', whose masses depend strongly on the functional, and whose real carriers often hop as small polarons."}, "notes": ["A carrier's mass is the harmonic mean over directions.", "The distance to the next band is the least at one k-point, among the states within 0.1 eV of the edge.", "Values are capped at 50 mₑ. A heavier mass is only rough, and the interpolation's noise can make it far too light.", "Coordinates of k are in the reciprocal axes of the conventional cell.", "The remaining notes are on the crystal's structure and ground state.", "In a crystal of molecules, the gap in r²SCAN+rVV10 was typically 35 to 45% narrower than by G₀W₀ in our tests."], "structure": {"cell": {"a": 4.637, "b": 5.701, "c": 26.866, "beta": 94.94}, "sites": [["C", "4e", 0.0484, 0.1604, 0.3713], ["C", "4e", 0.1444, 0.02, 0.6183], ["C", "4e", 0.1526, 0.1398, 0.325], ["C", "4e", 0.1559, 0.2536, 0.0392], ["C", "4e", 0.1801, 0.1723, 0.6586], ["C", "4e", 0.2808, 0.0447, 0.5703], ["H", "4e", 0.1096, 0.1971, 0.8966], ["H", "4e", 0.2068, 0.0686, 0.9818], ["H", "4e", 0.2513, 0.6157, 0.0481], ["H", "4e", 0.305, 0.2545, 0.3088], ["H", "4e", 0.514, 0.0745, 0.5762], ["O", "4e", 0.0613, 0.6461, 0.4508], ["O", "4e", 0.2982, 0.2084, 1.0001], ["O", "4e", 0.3744, 0.0231, 0.2042], ["O", "4e", 0.4773, 0.0597, 0.1269], ["N", "4e", 0.3532, 0.1258, 0.1633], ["S", "4e", 0.0156, 0.5957, 0.7924]], "relaxed_in": "r²SCAN+rVV10", "starting_structure": "a measured one from the Crystallography Open Database"}, "values": {"electron_mass_mₑ": 6.4, "electron_masses_by_direction_mₑ": {"along b": 3.4, "along a": 5.8, "normal to the ab plane": "over 50"}, "electron_density_of_states_mass_mₑ": 7.7, "effective_density_of_conduction_states_at_300_K_per_cm3": 5.4e+20, "conduction_bottom_at": "zone-boundary point k = (0.5, 0, 0)", "distance_to_the_next_conduction_band_eV": 0.0, "hole_mass_mₑ": 2.5, "hole_masses_by_direction_mₑ": {"along a": 1.2, "along b": 2.5, "normal to the ab plane": "over 50"}, "hole_density_of_states_mass_mₑ": 4.6, "effective_density_of_valence_states_at_300_K_per_cm3": 2.5e+20, "valence_top_at": "zone-boundary point k = (0.5, 0, 0)", "distance_to_the_next_valence_band_eV": 0.0}, "ground_state": {"method": "r²SCAN+rVV10", "program": "dft", "energy_above_hull_meV_per_atom": 391, "magnetic_order": "none"}, "notes_on_the_results": {"notes": ["Electrons, whose edge lies at the zone-boundary point k = (0.5, 0, 0): 3.42 mₑ along b, 5.76 along a and over 1200 normal to the ab plane, with a harmonic mean of 6.43. Their density-of-states mass, with all bands and valleys, is 7.71 mₑ. Two bands meet at the edge, to within 5 meV.", "Holes, whose edge lies at the zone-boundary point k = (0.5, 0, 0): 1.25 mₑ along a, 2.51 along b and over 2600 normal to the ab plane, with a harmonic mean of 2.51. Their density-of-states mass, with all bands and valleys, is 4.59 mₑ. Three bands meet at the edge, to within 5 meV.", "The remaining notes are on the crystal's structure and ground state.", "Its volume ends 5% smaller than in the measured structure from which it began. The calculation leaves out thermal and zero-point expansion."]}, "run_times": {"this_property": ["r²SCAN+rVV10 single point with band energies, 6 runs (68 atoms, 18 k-points): from 6 s (bands at 2 k-points) to 95 s (bands at 320 k-points) on 16 vCPUs (AMD EPYC), summing to 4.3 min.", "BoltzTraP2, band interpolation and Boltzmann transport (68 atoms, 10 bands, 387 irreducible k-points): 6 s on 4 vCPUs (Intel Xeon).", "Together these used 69 vCPU-minutes."]}}